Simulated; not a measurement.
{"formula": "Ba4Bi2N", "space_group": "I4/mmm", "property": "Bader charges", "method": {"name": "r²SCAN+rVV10, with Bader's analysis of the density", "program": "our DFT code", "known_error": "In our tests on over 100 crystals, our DFT code's and VASP's mean charges of an element differed by 0.01 e in the median, and by about 0.3 e at most, in perchlorates, where our DFT code's match a calculation with all the electrons."}, "notes": ["Sites are numbered by element in the order of the structure's list, and are given only where an element's atoms differ by 0.05 e or more.", "A Bader charge is not an oxidation state: in a salt it's usually smaller, and in an alloy it also counts how the atoms share the space.", "Our own script averages the atoms' charges, and gives any maximum of the density on a bond between two like atoms of a non-metal or metalloid to those atoms.", "Electrons between the atoms, as in an electride, count as an atom's unless the density has a maximum there.", "The values leave out spin–orbit coupling.", "The remaining notes are on the crystal's structure and ground state.", "r²SCAN+rVV10 can give a metal moments that are too large, or that the real one lacks, and can choose the wrong order."], "caution": "The crystal's structure or ground state is in some doubt; see the notes after the results.", "structure": {"cell": {"a": 5.31, "c": 18.532}, "sites": [["Ba", "4c", 0, 0.5, 0], ["Ba", "4e", 0, 0, 0.1676], ["Bi", "4e", 0, 0, 0.3611], ["N", "2a", 0, 0, 0]], "relaxed_in": "r²SCAN+rVV10", "starting_structure": "a calculated one from the Alexandria database"}, "values": {"mean_charges_e": {"Ba": 1.27, "Bi": -1.77, "N": -1.55}, "charges_of_unlike_sites_e": {"Ba1": 1.23, "Ba2": 1.31}, "mean_basin_volumes_Å3": {"Ba": 29.9, "Bi": 61.3, "N": 19.2}}, "ground_state": {"method": "r²SCAN+rVV10", "program": "our DFT code", "energy_above_hull_meV_per_atom": 86, "magnetic_order": "ferromagnetic", "kind_of_order_is_decided_in_this_method": false}, "notes_on_the_results": {"notes": ["The remaining notes are on the crystal's structure and ground state.", "The magnetic order is undecided, since the lowest states are too close to rank with confidence."]}, "run_times": {"this_property": ["Our DFT code, r²SCAN+rVV10 single point with Bader charges (7 atoms, 392 k-points, spin-polarised): 44 s on 16 vCPUs (Intel Xeon)."]}}